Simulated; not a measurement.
{"formula": "TiCo4Ge6", "space_group": "I-42m", "property": "relaxed structure and formation energy", "method": {"name": "r²SCAN", "program": "dft", "known_error": "On alloys and other crystals with few anions or none in our tests, it missed measured formation enthalpies by 0.05 eV per atom and volumes by 1.5% on average. Its competing phases and elements may have used any of our builds. Put on one zero, their energies agreed within 0.13 meV per atom in nine of ten, but about one magnetic run in fifty ended in another state."}, "notes": ["A learned potential took the relaxation's first steps, and DFT finished it. No distortion of lower symmetry was looked for, except any that an order of spins or orbitals brings, so the crystal may be unstable against one.", "The hull is built from a list of measured and predicted phases of these elements, in the same method. Most of those were relaxed by a learned potential and then loosely by DFT, which in a few left the potential's cell as it was.", "In our tests the cohesive energies of 22 transition metals missed by 0.4 eV per atom on average, and a compound carries its elements' errors in proportion.", "The states at the Fermi level are averaged over about 0.1 eV.", "A label such as Ge1 counts that element's sites, in the structure's order.", "The formation energy is relative to ω-Ti (lower in r²SCAN than its usual form), ferromagnetic fcc Co (lower in r²SCAN than its usual form) and diamond Ge.", "Our list of phases has no other structure of this formula, so none was compared.", "r²SCAN puts the magnetic metals Cr, Fe and Co too low in energy beside many of their compounds, so one that has been made can seem unstable, most of all where that element is among its competing phases. In our tests, the formation energies of CoSb, Co₂P, Zr₂Co, HfCo₂, FeGe, FeSi and Cr₃Si lay about 0.1 to 0.2 eV per atom above measured ones, but those of Pt's alloys with Cr or Fe (CrPt₃, FePt, FePt₃ and Fe₃Pt) lay about as far below."], "values": {"formation_energy_eV_per_atom": -0.114, "energy_above_hull_meV_per_atom": 107, "cohesive_energy_eV_per_atom": 4.38, "band_gap_eV": 0.0, "states_at_fermi_level_per_eV_per_atom": 0.49, "unenhanced_sommerfeld_coefficient_mJ_per_K2_per_mol_of_atoms": 1.14, "density_g_per_cm3": 7.57, "volume_Å3_per_atom": 14.35, "magnetic_order": "none", "dimensions_of_bonding": 3, "is_polar": false, "nearest_neighbours_Å": {"Co–Ge": 2.27, "Ti–Co": 2.76}, "neighbours": {"Ti": "4 Co at 2.76 Å and 8 Ge (4 at 2.79 and 4 at 3.05 Å)", "Co": "6 Ge at 2.27 to 2.44 Å, 2 Co at 2.60 Å and 1 Ti at 2.76 Å", "Ge1": "4 Co at 2.31 Å, 4 Ge at 2.93 Å and 2 Ti at 3.05 Å", "Ge2": "4 Co (1 at 2.27, 2 at 2.41 and 1 at 2.44 Å), 1 Ge at 2.68 Å and 1 Ti at 2.79 Å"}, "lowest_mixture_of_other_formulas": [{"formula": "CoGe", "space_group": "Pnma", "share_of_atoms": 0.364, "formation_energy_eV_per_atom": -0.104, "structure_is_by_analogy": true}, {"formula": "Co2TiGe", "space_group": "Fm-3m", "share_of_atoms": 0.364, "formation_energy_eV_per_atom": -0.504, "structure_is_from": "the Materials Project"}, {"formula": "Ge", "share_of_atoms": 0.273}], "energy_above_that_mixture_meV_per_atom": 107}, "structure": {"cell": {"a": 6.096, "c": 8.495}, "sites": [["Ti", "2a", 0, 0, 0], ["Co", "8i", 0.1877, 0.1877, 0.4271], ["Ge", "4c", 0, 0.5, 0], ["Ge", "8i", 0.1554, 0.1554, 0.7123]], "relaxed_in": "r²SCAN", "before_relaxation": {"source": "a calculated one from the Alexandria database", "space_group": "I-42m", "cell": {"a": 6.151, "c": 8.586}, "sites": [["Ti", "2a", 0, 0, 0], ["Co", "8i", 0.1862, 0.1862, 0.4271], ["Ge", "4c", 0, 0.5, 0], ["Ge", "8i", 0.1574, 0.1574, 0.7129]]}}, "notes_on_the_results": {"notes": ["No lower state came from starting with parallel or opposed spins."]}, "run_times": {"relaxation_and_ground_state": ["The learned potential PET-OMat, first guess at the structure, which DFT may not use (11 atoms): 10 s on 4 vCPUs (AMD EPYC).", "r²SCAN single point, 10 runs: from 19 s (11 atoms, 192 k-points, light settings) to 1.8 min (22 atoms, 96 k-points, spin-polarised, light settings) on 4 vCPUs (Intel Xeon), summing to 9.2 min.", "r²SCAN single point, 3 runs (spin-polarised, light settings): from 17 s (11 atoms, 192 k-points) to 53 s (22 atoms, 96 k-points) on 16 vCPUs (Intel Xeon), summing to 1.9 min.", "r²SCAN relaxation (11 atoms, 6×6×6 k-mesh, 6 steps): 49 s on 4 vCPUs (Intel Xeon).", "r²SCAN single point with band energies (11 atoms, 7×7×7 k-mesh, bands at 145 k-points): 19 s on 16 vCPUs (Intel Xeon).", "Together these used 76 vCPU-minutes."]}}